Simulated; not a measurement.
{"material": "amorphous Al₀.₇Ti₀.₃O₁.₆₅ on monolayer WSe₂", "family": "amorphous insulators on monolayer channels", "design": {"channel": "WSe2", "host": "Al", "guest": "Ti", "share": 0.3, "nitrogen": 0}, "what": "one periodic stack of amorphous Al₀.₇Ti₀.₃O₁.₆₅ and monolayer WSe₂, with two interfaces", "formula": "Al36Ti16W12H8O90Se24", "method": "A stack is periodic, with one perfect trigonal prismatic sheet of 12 formula units between the two faces of a film of the insulator. The film was melted and quenched alone by the learned potential PET-MAD, with every mass set to 25 u, and four hydrogens on each face, which extra anions balance (two H₂O in an oxide). Restraints kept it within 21 Å, the anions apart, and each hydrogen on an anion near its face. That potential, with D3's dispersion, laid the sheet on the film and set the stack's height. Then r²SCAN+rVV10 relaxed its atoms for up to about eight steps at Γ, and r²SCAN at one other k-point lined up the sheet and the film's middle by the potentials at their atoms. The insulator's edges are medians over 6 cells of the glass alone, which PET-MAD quenched and r²SCAN relaxed. They are from PBE0 with 1/ε∞ of exact exchange, in one snapshot of PET-MAD's zero-point and 300 K vibrations. The sheet is cut from the 2H crystal, as r²SCAN+rVV10 relaxes that. Its edges are the free sheet's in HSE06, each moved as spin–orbit coupling moves r²SCAN's. The code is our DFT code, but for the crystal, the spin–orbit shifts and the glass's ε∞, which are VASP's.", "check_against_measurements": {"summary": "This method failed its check, against 20 barriers for holes by photoemission on MoS₂ and WS₂ of one or more layers. A change of insulator was 1.31 eV off (root mean square), where 0.5 was allowed and predicting no change gives 1.28. The values were 1.0 eV off, and the worst, one each of TiO₂ and ZnO, 2.5 eV. Three changes of channel on silica were 0.95 eV off, against 0.57. Six conduction edges by internal photoemission were from 0.4 eV too low to 1.4 eV too high. These figures are from before hydrogen was tethered to the anions in the melt. The channel's gap, which the barrier for electrons subtracts, is unchecked, as are the density, the permittivity and the bonds.", "properties": {}}, "caveats": ["The barriers rest on the dipoles of the film's faces, which the potential and the assumed amount of hydrogen set, and the standard errors leave that out. The potential feels no long-range field, and nothing keeps a film unpolarised. So a stack's barriers are for the film's middle, between faces whose own can differ by 2 eV. An insulator that is grown on a sheet may meet it quite differently, and its screening of the sheet's gap isn't included.", "A stack has a gap if r²SCAN gives it over 0.3 eV at its one k-point. The others are averaged in, and the mean is unsound if they are the majority.", "By our own rule, a cell is partly crystallised if its cations' strongest Bragg peak is over half a perfect crystal's. Glassy ones have 0.15 to 0.4 of it, and some lie between.", "The hybrid's gaps of these glasses can miss those of real films by about 2 eV either way. Silica's is 9.9 eV against a measured 8.9 (Afanas'ev and Stesmans, 2000).", "The quick quench leaves defects in some films, such as molecules of water, or silicon with under four anions."], "this_stack": {"electron_barrier_ev": 0.844, "hole_barrier_ev": 3.459, "r2scan_gap_at_one_k_point_ev": 1.714}, "mean_of_all_stacks": {"electron_barrier_ev": 0.297, "hole_barrier_ev": 3.999, "percent_with_a_gap": 87.5}, "partly_crystallised": false, "strongest_bragg_peak_of_the_cations": 0.186, "closest_pair_across_without_hydrogen": {"atoms": "Se–O", "angstrom": 3.06}, "hydrogens_on_no_anion": 0, "oxygens_with_two_or_more_hydrogens": 1, "quench_ps": 14.1, "structure_from_learned_potential": {"lattice_angstrom": [[11.424, 0.0, 0.0], [-5.712, 9.894, 0.0], [0.0, 0.0, 26.052]], "sites_fractional": [["W", 0.1516, 0.6669, 0.0655], ["Se", 0.8193, 0.3341, 0.0012], ["Se", 0.8172, 0.3328, 0.1291], ["W", 0.3165, 0.998, 0.0647], ["Se", 0.9852, 0.6669, 0.0016], ["Se", 0.9844, 0.6664, 0.1296], ["W", 0.1514, 0.1662, 0.0664], ["Se", 0.8185, 0.8334, 0.0017], ["Se", 0.818, 0.8326, 0.1297], ["W", 0.3184, 0.5015, 0.0662], ["Se", 0.9841, 0.1671, 0.0033], ["Se", 0.9842, 0.1669, 0.1298], ["W", 0.4849, 0.833, 0.0653], ["Se", 0.1519, 0.5005, 0.0017], ["Se", 0.1513, 0.5009, 0.1299], ["W", 0.4855, 0.3351, 0.065], ["Se", 0.1508, 0.9997, 0.0019], ["Se", 0.1518, 0.9992, 0.1296], ["W", 0.6516, 0.6663, 0.0655], ["Se", 0.3166, 0.3342, 0.0032], ["Se", 0.3193, 0.334, 0.1297], ["W", 0.8171, 0.9989, 0.066], ["Se", 0.485, 0.6662, 0.0015], ["Se", 0.486, 0.6676, 0.1297], ["W", 0.6524, 0.1669, 0.0646], ["Se", 0.3183, 0.8322, 0.0011], ["Se", 0.3185, 0.8337, 0.1292], ["W", 0.8181, 0.4999, 0.0653], ["Se", 0.4846, 0.1669, 0.001], ["Se", 0.4831, 0.1656, 0.1267], ["W", 0.9846, 0.8331, 0.0657], ["Se", 0.6523, 0.5008, 0.0011], ["Se", 0.6515, 0.4995, 0.1292], ["W", 0.9849, 0.3348, 0.0659], ["Se", 0.6521, 0.9993, 0.0014], ["Se", 0.6508, 0.001, 0.1292], ["O", 0.2671, 0.338, 0.7076], ["Al", 0.8716, 0.1756, 0.8173], ["O", 0.033, 0.318, 0.3632], ["Ti", 0.7689, 0.634, 0.8272], ["O", 0.3155, 0.1007, 0.3345], ["O", 0.5815, 0.9042, 0.5226], ["O", 0.0625, 0.087, 0.8964], ["O", 0.1893, 0.506, 0.4368], ["Al", 0.0907, 0.7133, 0.8097], ["O", 0.7793, 0.5166, 0.4926], ["O", 0.1679, 0.4836, 0.554], ["O", 0.3581, 0.9376, 0.4938], ["Al", 0.7219, 0.8764, 0.3354], ["Ti", 0.2596, 0.0469, 0.4911], ["Al", 0.1497, 0.6324, 0.4172], ["O", 0.3796, 0.4637, 0.6024], ["Ti", 0.722, 0.5976, 0.5495], ["Al", 0.6202, 0.0668, 0.3579], ["O", 0.6095, 0.2229, 0.6048], ["O", 0.2911, 0.3343, 0.3984], ["O", 0.0222, 0.5632, 0.3688], ["O", 0.6243, 0.0717, 0.6914], ["O", 0.6358, 0.2559, 0.7638], ["O", 0.4624, 0.9705, 0.5884], ["O", 0.6378, 0.8272, 0.7026], ["Al", 0.3106, 0.9085, 0.7169], ["Al", 0.1671, 0.2457, 0.8555], ["Al", 0.0138, 0.3635, 0.7025], ["O", 0.5051, 0.0227, 0.4101], ["O", 0.3183, 0.9965, 0.6577], ["O", 0.9136, 0.6318, 0.802], ["O", 0.7558, 0.5096, 0.6068], ["O", 0.9345, 0.3925, 0.4939], ["Al", 0.4093, 0.3668, 0.4449], ["O", 0.3638, 0.2413, 0.6055], ["O", 0.7346, 0.1754, 0.8457], ["Al", 0.6988, 0.5959, 0.3033], ["Al", 0.33, 0.4295, 0.7655], ["O", 0.2437, 0.7454, 0.5899], ["O", 0.5154, 0.2928, 0.4204], ["O", 0.1268, 0.4669, 0.7547], ["O", 0.0273, 0.2862, 0.848], ["O", 0.7807, 0.1642, 0.3835], ["O", 0.7073, 0.4811, 0.3501], ["O", 0.871, 0.9612, 0.5372], ["O", 0.2614, 0.4162, 0.8267], ["O", 0.0619, 0.0831, 0.3886], ["O", 0.0848, 0.8323, 0.3723], ["Al", 0.2552, 0.6367, 0.7233], ["Ti", 0.9314, 0.1179, 0.3782], ["O", 0.0841, 0.0214, 0.4957], ["Al", 0.1534, 0.0083, 0.3658], ["O", 0.8784, 0.7073, 0.3019], ["O", 0.475, 0.7459, 0.6126], ["Al", 0.9831, 0.0981, 0.4982], ["Al", 0.4402, 0.1367, 0.3862], ["Al", 0.2774, 0.0505, 0.8172], ["O", 0.867, 0.8006, 0.8563], ["O", 0.0291, 0.2149, 0.5505], ["O", 0.5617, 0.4608, 0.544], ["O", 0.2759, 0.0492, 0.4216], ["Al", 0.0087, 0.9609, 0.8434], ["Al", 0.4503, 0.1665, 0.6357], ["Ti", 0.6886, 0.4535, 0.4194], ["O", 0.6375, 0.4629, 0.2596], ["Ti", 0.9316, 0.1031, 0.61], ["O", 0.1636, 0.115, 0.8146], ["O", 0.6814, 0.1589, 0.4986], ["O", 0.1512, 0.5355, 0.6681], ["Ti", 0.9393, 0.6784, 0.3619], ["O", 0.8013, 0.372, 0.4135], ["Ti", 0.9514, 0.5829, 0.5145], ["Al", 0.2693, 0.5286, 0.4974], ["O", 0.0794, 0.6716, 0.4696], ["O", 0.567, 0.5254, 0.4325], ["O", 0.9187, 0.1612, 0.4536], ["Al", 0.818, 0.2491, 0.4538], ["Ti", 0.4335, 0.7265, 0.3626], ["O", 0.4401, 0.3619, 0.7829], ["O", 0.7777, 0.8931, 0.4005], ["Ti", 0.3912, 0.3693, 0.6615], ["Al", 0.3861, 0.3533, 0.5511], ["O", 0.885, 0.0219, 0.816], ["Al", 0.6993, 0.8534, 0.549], ["O", 0.3116, 0.5623, 0.343], ["O", 0.6222, 0.2241, 0.2304], ["O", 0.3158, 0.768, 0.4012], ["O", 0.8307, 0.2435, 0.5824], ["O", 0.359, 0.705, 0.5039], ["Al", 0.4928, 0.3761, 0.8504], ["O", 0.1323, 0.6042, 0.8419], ["Al", 0.6431, 0.2528, 0.8327], ["O", 0.0052, 0.999, 0.6156], ["Al", 0.9101, 0.3773, 0.3594], ["Ti", 0.5697, 0.905, 0.665], ["O", 0.9348, 0.7305, 0.5471], ["Ti", 0.6859, 0.7202, 0.431], ["O", 0.5333, 0.5525, 0.6782], ["Al", 0.0126, 0.9136, 0.5567], ["O", 0.6975, 0.7345, 0.4988], ["O", 0.8381, 0.3669, 0.2996], ["Ti", 0.7908, 0.3781, 0.6165], ["O", 0.3965, 0.6047, 0.7483], ["O", 0.5687, 0.5517, 0.8683], ["O", 0.3889, 0.8143, 0.6971], ["Ti", 0.6527, 0.0988, 0.5618], ["Al", 0.5727, 0.6678, 0.731], ["O", 0.332, 0.2951, 0.8886], ["O", 0.3477, 0.0494, 0.7566], ["Al", 0.208, 0.4169, 0.3822], ["O", 0.8189, 0.6691, 0.4128], ["Ti", 0.4437, 0.8763, 0.4581], ["O", 0.1904, 0.7532, 0.7496], ["O", 0.6824, 0.6617, 0.7747], ["O", 0.8823, 0.2361, 0.7533], ["O", 0.3419, 0.4269, 0.4983], ["O", 0.7195, 0.9858, 0.6056], ["Ti", 0.6709, 0.3321, 0.2876], ["Al", 0.1271, 0.4585, 0.8229], ["Al", 0.2838, 0.9114, 0.5982], ["Al", 0.4178, 0.8033, 0.5605], ["O", 0.6657, 0.4112, 0.8509], ["O", 0.5689, 0.1801, 0.3345], ["O", 0.9731, 0.5006, 0.5837], ["Al", 0.521, 0.6226, 0.6185], ["O", 0.9951, 0.2332, 0.6587], ["O", 0.848, 0.3631, 0.6819], ["O", 0.0625, 0.9767, 0.2972], ["O", 0.36, 0.2251, 0.5018], ["O", 0.1394, 0.8877, 0.8329], ["Al", 0.7377, 0.2216, 0.7228], ["Al", 0.9916, 0.3513, 0.5489], ["O", 0.5781, 0.9045, 0.3323], ["O", 0.4788, 0.2723, 0.6893], ["Al", 0.4722, 0.2338, 0.7549], ["O", 0.6806, 0.716, 0.5908], ["O", 0.8632, 0.0274, 0.3157], ["O", 0.5201, 0.7402, 0.4203], ["O", 0.6359, 0.7021, 0.3228], ["O", 0.191, 0.9552, 0.5599], ["Al", 0.1469, 0.5755, 0.6043], ["O", 0.4512, 0.1799, 0.8377], ["H", 0.9953, 0.0082, 0.2988], ["H", 0.0034, 0.8784, 0.292], ["H", 0.573, 0.2435, 0.205], ["H", 0.3338, 0.1114, 0.2985], ["H", 0.8045, 0.939, 0.8067], ["H", 0.5191, 0.5991, 0.8674], ["H", 0.0028, 0.0806, 0.9239], ["H", 0.326, 0.2299, 0.9134]]}, "structure_after_r2scan": {"lattice_angstrom": [[11.424, 0.0, 0.0], [-5.712, 9.894, 0.0], [0.0, 0.0, 26.052]], "sites_fractional": [["W", 0.0752, 0.6101, 0.0633], ["Se", 0.7429, 0.2777, 0.9986], ["Se", 0.7439, 0.2778, 0.1272], ["W", 0.2411, 0.9427, 0.0635], ["Se", 0.9085, 0.6105, 0.9991], ["Se", 0.9082, 0.6094, 0.1277], ["W", 0.0746, 0.1086, 0.0644], ["Se", 0.7418, 0.7764, 0.9994], ["Se", 0.7416, 0.7764, 0.1279], ["W", 0.2418, 0.4449, 0.0642], ["Se", 0.9081, 0.1094, 0.0001], ["Se", 0.9078, 0.1105, 0.1277], ["W", 0.4092, 0.7775, 0.0634], ["Se", 0.0764, 0.4446, 0.999], ["Se", 0.0746, 0.444, 0.1279], ["W", 0.4094, 0.2781, 0.0638], ["Se", 0.0744, 0.942, 0.9998], ["Se", 0.075, 0.9422, 0.1282], ["W", 0.5753, 0.6098, 0.0636], ["Se", 0.2402, 0.277, 0.0014], ["Se", 0.242, 0.2772, 0.1281], ["W", 0.741, 0.9427, 0.0637], ["Se", 0.4086, 0.6099, 0.9995], ["Se", 0.4094, 0.6114, 0.1279], ["W", 0.577, 0.1112, 0.0631], ["Se", 0.242, 0.7769, 0.9992], ["Se", 0.2419, 0.7765, 0.1275], ["W", 0.742, 0.4433, 0.0632], ["Se", 0.4083, 0.1106, 0.9994], ["Se", 0.4089, 0.1099, 0.1268], ["W", 0.9083, 0.7763, 0.0638], ["Se", 0.5755, 0.4438, 0.9993], ["Se", 0.5762, 0.4435, 0.128], ["W", 0.9096, 0.2783, 0.0631], ["Se", 0.5757, 0.9437, 0.9991], ["Se", 0.5754, 0.9445, 0.1277], ["O", 0.2884, 0.3558, 0.7086], ["Al", 0.8929, 0.1902, 0.818], ["O", 0.048, 0.3294, 0.3628], ["Ti", 0.791, 0.6528, 0.8277], ["O", 0.3327, 0.1111, 0.3351], ["O", 0.5983, 0.9163, 0.5219], ["O", 0.0846, 0.1048, 0.8969], ["O", 0.2043, 0.5152, 0.4372], ["Al", 0.1106, 0.7303, 0.8102], ["O", 0.7961, 0.5281, 0.4926], ["O", 0.1846, 0.4951, 0.5543], ["O", 0.3753, 0.9492, 0.4953], ["Al", 0.7371, 0.8869, 0.3358], ["Ti", 0.2784, 0.0597, 0.4922], ["Al", 0.1665, 0.6423, 0.4173], ["O", 0.3994, 0.4784, 0.6032], ["Ti", 0.7408, 0.6119, 0.5492], ["Al", 0.6348, 0.0766, 0.3586], ["O", 0.6272, 0.2361, 0.6055], ["O", 0.3091, 0.3462, 0.3988], ["O", 0.042, 0.5763, 0.3678], ["O", 0.6452, 0.0873, 0.6911], ["O", 0.6572, 0.2721, 0.7641], ["O", 0.4813, 0.9823, 0.5891], ["O", 0.6568, 0.8423, 0.7014], ["Al", 0.3301, 0.9236, 0.7176], ["Al", 0.1896, 0.2635, 0.8569], ["Al", 0.0337, 0.3774, 0.7033], ["O", 0.5184, 0.0317, 0.4106], ["O", 0.3382, 0.0114, 0.6582], ["O", 0.9342, 0.6494, 0.8015], ["O", 0.7733, 0.5231, 0.6065], ["O", 0.9504, 0.4053, 0.4946], ["Al", 0.4268, 0.3783, 0.4456], ["O", 0.3835, 0.2566, 0.6067], ["O", 0.7545, 0.1893, 0.8453], ["Al", 0.7181, 0.6072, 0.3035], ["Al", 0.3517, 0.447, 0.7666], ["O", 0.2621, 0.7583, 0.5898], ["O", 0.5331, 0.304, 0.4218], ["O", 0.147, 0.4821, 0.7553], ["O", 0.0483, 0.3022, 0.8484], ["O", 0.794, 0.1706, 0.3853], ["O", 0.7201, 0.4877, 0.3494], ["O", 0.8893, 0.972, 0.5368], ["O", 0.2822, 0.4339, 0.8274], ["O", 0.0777, 0.0956, 0.3897], ["O", 0.1047, 0.8469, 0.374], ["Al", 0.2737, 0.6512, 0.7239], ["Ti", 0.946, 0.1291, 0.3783], ["O", 0.1034, 0.0352, 0.4963], ["Al", 0.171, 0.0228, 0.3668], ["O", 0.8976, 0.7185, 0.3032], ["O", 0.4945, 0.7601, 0.6122], ["Al", 0.001, 0.1103, 0.4982], ["Al", 0.4571, 0.149, 0.3867], ["Al", 0.2985, 0.067, 0.8178], ["O", 0.8886, 0.8176, 0.8573], ["O", 0.0438, 0.2264, 0.5508], ["O", 0.58, 0.4747, 0.5439], ["O", 0.2938, 0.0642, 0.4226], ["Al", 0.0317, 0.978, 0.8441], ["Al", 0.4692, 0.1817, 0.6371], ["Ti", 0.7057, 0.4635, 0.4189], ["O", 0.6587, 0.4768, 0.2587], ["Ti", 0.9503, 0.1155, 0.6105], ["O", 0.1874, 0.1342, 0.8154], ["O", 0.6992, 0.1729, 0.499], ["O", 0.1697, 0.5498, 0.6684], ["Ti", 0.96, 0.693, 0.3629], ["O", 0.8222, 0.3855, 0.4126], ["Ti", 0.968, 0.5922, 0.5142], ["Al", 0.286, 0.5394, 0.4977], ["O", 0.0949, 0.6825, 0.4688], ["O", 0.5851, 0.5359, 0.4326], ["O", 0.9376, 0.1753, 0.4541], ["Al", 0.8357, 0.2614, 0.4535], ["Ti", 0.4478, 0.7356, 0.3629], ["O", 0.4635, 0.3821, 0.7837], ["O", 0.7931, 0.9047, 0.4009], ["Ti", 0.4119, 0.3851, 0.6627], ["Al", 0.405, 0.367, 0.552], ["O", 0.9077, 0.0373, 0.8167], ["Al", 0.7171, 0.8665, 0.5482], ["O", 0.325, 0.5719, 0.3431], ["O", 0.6093, 0.2225, 0.2328], ["O", 0.3323, 0.7779, 0.402], ["O", 0.8476, 0.2593, 0.5831], ["O", 0.3757, 0.7156, 0.5039], ["Al", 0.5166, 0.3966, 0.8514], ["O", 0.1516, 0.6206, 0.8421], ["Al", 0.6649, 0.2695, 0.8333], ["O", 0.0229, 0.0109, 0.6156], ["Al", 0.9283, 0.3919, 0.3576], ["Ti", 0.5867, 0.9195, 0.6646], ["O", 0.9521, 0.7423, 0.547], ["Ti", 0.702, 0.7308, 0.4304], ["O", 0.5543, 0.5683, 0.6787], ["Al", 0.0302, 0.9253, 0.5565], ["O", 0.7141, 0.7462, 0.4982], ["O", 0.8516, 0.3736, 0.2983], ["Ti", 0.8088, 0.3921, 0.6174], ["O", 0.4171, 0.6216, 0.7485], ["O", 0.5935, 0.5721, 0.8688], ["O", 0.4081, 0.8295, 0.6969], ["Ti", 0.6708, 0.1135, 0.5624], ["Al", 0.5936, 0.6846, 0.7313], ["O", 0.3565, 0.3167, 0.8895], ["O", 0.3682, 0.065, 0.757], ["Al", 0.2235, 0.4262, 0.3825], ["O", 0.8352, 0.6787, 0.4124], ["Ti", 0.4605, 0.8881, 0.4588], ["O", 0.2111, 0.7683, 0.7502], ["O", 0.7045, 0.6814, 0.775], ["O", 0.9036, 0.2507, 0.7536], ["O", 0.3591, 0.4382, 0.4988], ["O", 0.7382, 0.0011, 0.6039], ["Ti", 0.6839, 0.3421, 0.2869], ["Al", 0.1469, 0.4746, 0.8237], ["Al", 0.3029, 0.9246, 0.599], ["Al", 0.4354, 0.8159, 0.5603], ["O", 0.6876, 0.4283, 0.8511], ["O", 0.5873, 0.193, 0.3365], ["O", 0.9912, 0.5138, 0.5844], ["Al", 0.5408, 0.6374, 0.619], ["O", 0.0133, 0.2469, 0.6588], ["O", 0.8675, 0.3781, 0.6826], ["O", 0.0806, 0.9902, 0.2988], ["O", 0.3799, 0.2373, 0.5032], ["O", 0.1593, 0.9048, 0.8333], ["Al", 0.7582, 0.2361, 0.7236], ["Al", 0.0079, 0.3638, 0.5496], ["O", 0.5931, 0.9141, 0.3334], ["O", 0.4975, 0.2872, 0.6907], ["Al", 0.4933, 0.2506, 0.7569], ["O", 0.6994, 0.7303, 0.5905], ["O", 0.8784, 0.038, 0.3162], ["O", 0.535, 0.7468, 0.4203], ["O", 0.6554, 0.7131, 0.3237], ["O", 0.2084, 0.9673, 0.5609], ["Al", 0.1652, 0.5886, 0.6045], ["O", 0.4727, 0.1975, 0.8368], ["H", 0.0121, 0.0199, 0.2994], ["H", 0.0243, 0.8922, 0.2926], ["H", 0.5573, 0.245, 0.2097], ["H", 0.3507, 0.1221, 0.2989], ["H", 0.8262, 0.9532, 0.8092], ["H", 0.546, 0.6216, 0.8703], ["H", 0.0215, 0.096, 0.9234], ["H", 0.3526, 0.259, 0.9174]]}, "definitions": "The barrier for holes is the channel's valence edge less the insulator's, and that for electrons is the insulator's conduction edge less the channel's. By our own rule, the glass's valence edge passes over one filled level for every 20 anions, which in oxides usually puts it 0.2 to 0.7 eV under the highest, and with nitrogen can put it further. Its conduction edge passes over up to as many empty levels that are spread over fewer than ten atoms.", "run_times": ["r²SCAN and HSE06 on the channel in our DFT code, 2 runs (3 to 12 atoms): 24 to 45 s each on 16 vCPUs (AMD EPYC, Intel Xeon).", "melt, quench and vibrations of the glass with PET-MAD, 6 runs (114 atoms): 2,612 to 3,048 s each on 4 vCPUs (AMD EPYC).", "r²SCAN relaxation of the glass in our DFT code, 6 runs (114 atoms): 104 to 600 s each on 16 vCPUs (AMD EPYC, Intel Xeon).", "levels of the glass in our DFT code, once with HSE06 and twice with dielectric-dependent PBE0, 6 runs (114 atoms): 201 to 953 s each on 16 vCPUs (AMD EPYC).", "melt and quench of the film with PET-MAD, 16 runs (150 atoms): 995 to 2,243 s each on 4 vCPUs (AMD EPYC, Intel Xeon).", "relaxation of the sheet on the film with PET-MAD and D3, 16 runs (186 atoms): 412 to 1,109 s each on 4 vCPUs (AMD EPYC).", "r²SCAN+rVV10 relaxation of the stack in our DFT code, 16 runs (186 atoms): 77 to 430 s each on 16 vCPUs (AMD EPYC, Intel Xeon)."]}